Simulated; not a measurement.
{"formula": "NbVCl6", "space_group": "P-31m", "property": "magnetic ground state among collinear orders", "method": {"name": "r²SCAN+U+rVV10 (U = 1 eV on V)", "program": "dft", "known_error": "On oxides and halides with a U in our tests, it told rightly whether a magnet has a net moment or is an antiferromagnet in 158 of 184, missed measured ordered moments by 0.3 μB on average, and gave an order to 10 of 11 that really have none. Its competing phases and elements may have used any of our builds. Put on one zero, their energies agreed within 0.13 meV per atom in nine of ten, but about one magnetic run in fifty ended in another state."}, "notes": ["The moments are spins alone, and a site's is that within a sphere whose radius is about 0.4 of its atom's shortest bond. That holds only a third to three quarters of a 4d or 5d ion's spin."], "caution": "Some of these results are doubtful; see the notes after them.", "structure": {"cell": {"a": 6.197, "c": 5.885}, "sites": [["Nb", "1a", 0, 0, 0], ["V", "1b", 0, 0, 0.5], ["Cl", "6k", 0.315, 0, 0.2435]], "relaxed_in": "r²SCAN+U+rVV10 (U = 1 eV on V)", "starting_structure": "a calculated one, made by putting other elements into a structure from the Materials Project or the Crystallography Open Database and relaxing it with the learned potential PET-OMat"}, "values": {"magnetic_order": "ferrimagnetic", "kind_of_order_is_decided_in_this_method": false, "net_moment_μB_per_formula_unit": 2.0, "magnetisation_T": 0.12, "site_moments_μB": {"Nb": -0.46, "V": 2.3}, "list_of_orders": [{"order": "parallel spins on V with Nb opposed", "energy_meV_per_magnetic_atom": 0}, {"order": "spins opposed in none of the V–V pairs at 5.88 Å and 2/3 at 6.20 Å", "energy_meV_per_magnetic_atom": 0.0}, {"order": "spins opposed in half of the V–V pairs at 5.88 Å and 2/3 at 6.20 Å", "energy_meV_per_magnetic_atom": 116}, {"order": "spins opposed in all of the V–V pairs at 5.88 Å and 2/3 at 6.20 Å (0.6 μB on Nb)", "energy_meV_per_magnetic_atom": 216}]}, "ground_state": {"method": "r²SCAN+U+rVV10", "program": "dft", "energy_above_hull_meV_per_atom": 41}, "notes_on_the_results": {"notes": ["By their coarse meshes of k-points, the list's energies can be several meV off.", "The magnetic order is undecided, since the lowest states are too close to rank with confidence. The values are for one of them.", "This is the lowest state found from 13 collinear starts. The list's distances and energies, per V, are from rougher runs with fewer k-points, on the structure relaxed from parallel spins. The list leaves out further states, from +234 up. In the list, the states at +116 and +216 are metals.", "The electrons with a U may settle in several states, and this is the lowest that a search found in this cell.", "The crystal has moments on Nb, which has no U, and in our tests on such compounds the gap in r²SCAN+U+rVV10 was typically a third of HSE06's."]}}